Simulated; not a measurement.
{"formula": "NdZn2", "space_group": "Imma", "property": "electric field gradients and quadrupole couplings", "method": {"name": "r²SCAN", "program": "our DFT code", "known_error": "In our tests on 74 crystals, 83 quadrupole couplings of various elements lay typically 10% from the measured ones, and within 25% four times in five, though small ones can be far off."}, "notes": ["The gradients are for atoms at rest. Vzz is the tensor's principal value of largest size. A coupling is the size of eQVzz/h, for the isotope's tabulated quadrupole moment Q (Stone, IAEA, INDC(NDS)-0833, 2021).", "In our tests on five metals of lanthanides with 4f in the core, each relaxed in both codes, our DFT code's and VASP's gradients at atoms other than the lanthanide and Pt differed by up to a quarter, and small ones and their asymmetries by more.", "Any hyperfine field from the 4f moments of Nd is left out.", "The remaining notes are on the crystal's structure and ground state.", "Nd is calculated as trivalent, with its 4f electrons held in the core, so their moment and levels are left out. Its PAW file is pslibrary's, regenerated with an added f projector that was set by agreement with VASP."], "caution": "The crystal's structure or ground state is in some doubt; see the notes after the results.", "structure": {"cell": {"a": 4.572, "b": 7.437, "c": 7.453}, "sites": [["Nd", "4e", 0, 0.25, 0.0383], ["Zn", "8h", 0, 0.0561, 0.665]], "relaxed_in": "r²SCAN", "starting_structure": "a measured one from the Crystallography Open Database"}, "values": {"sites": {"Nd": {"Vzz_1e21_V_per_m2": null}, "Zn": {"Vzz_1e21_V_per_m2": 2.78, "asymmetry": 0.24, "Vzz_axis": "at 86° to its shortest bond (to Zn)", "isotope": "67Zn", "quadrupole_coupling_size_MHz": 8.21, "highest_NQR_line_MHz": 2.44}}}, "ground_state": {"method": "r²SCAN", "program": "our DFT code", "energy_above_hull_meV_per_atom": 0, "magnetic_order_without_4f_moments": "none"}, "notes_on_the_results": {"notes": ["In 10²¹ V/m², Vzz comes out as +8.51 (asymmetry 0.53) at Nd. That isn't given as a value, since the 4f electrons are frozen as a round shell, which leaves out their own gradient.", "The remaining notes are on the crystal's structure and ground state.", "Learned potentials relaxed some other structures of this formula and put them higher, and DFT didn't calculate them, so one may still be lower."]}, "run_times": {"this_property": ["Our DFT code, r²SCAN single point with electric field gradients (6 atoms, 3,072 k-points): 14 s on 16 vCPUs (AMD EPYC).", "Our DFT code, r²SCAN single point with electric field gradients (6 atoms, 1,440 k-points): 20 s on 4 vCPUs (AMD EPYC).", "Together these used 5.1 vCPU-minutes."]}}